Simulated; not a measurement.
{"formula": "Tl3CuF6", "space_group": "I4/mmm", "property": "altermagnetism and spin splitting", "method": {"name": "r²SCAN+U (U = 3 eV on Cu)", "program": "dft", "known_error": "Its classing of a given order agreed with a second analysis for all 137 antiferromagnets in our tests, so it is as sure as the calculated order and structure."}, "notes": ["The values leave out spin–orbit coupling.", "The remaining notes are on the crystal's structure and ground state.", "In our tests on five chlorides and bromides, the gap in r²SCAN with a U was up to 1.5 eV too narrow. We have tested no fluoride, whose gap may be several eV too narrow.", "r²SCAN+U can choose the wrong magnetic order, or give one to a crystal that really has none.", "Where Cu is beyond divalent, the gap and the moments can be false: r²SCAN with a U gave both to LaCuO₃, whose films are paramagnetic metals (Wang et al., arXiv:2504.07369, 2025).", "With a U, an order of the d orbitals can distort a crystal far more than it really does."], "values": {"is_altermagnet": false, "largest_spin_moment_within_a_sphere_μB": 0.74}, "structure": {"cell": {"a": 6.074, "c": 9.023}, "sites": [["Tl", "2a", 0, 0, 0], ["Tl", "4d", 0, 0.5, 0.25], ["Cu", "2b", 0, 0, 0.5], ["F", "4e", 0, 0, 0.2565], ["F", "8h", 0.2755, 0.2755, 0]], "relaxed_in": "r²SCAN+U (U = 3 eV on Cu)", "starting_structure": "a calculated one from the Open Quantum Materials Database"}, "ground_state": {"method": "r²SCAN+U", "program": "dft", "energy_above_hull_meV_per_atom": 79, "magnetic_order": "antiferromagnetic"}, "notes_on_the_results": {"notes": ["In the calculated order, spins are parallel out to 6.07 Å, and opposed in all of the Cu–Cu pairs at 6.23 Å and in none at 8.59 Å. The real crystal's pattern can be another.", "It isn't an altermagnet, since a translation takes one spin's atoms to the other's, which makes the two spins' bands the same at every k-point. None of the orders that were searched is one.", "The remaining notes are on the crystal's structure and ground state.", "The crystal's relaxation began in space group Fm-3m with 10 atoms in the primitive cell, and didn't keep that symmetry."]}}